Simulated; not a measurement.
{"material": "amorphous ZrSiO₄", "defect": "Ti in place of Zr", "method": "These results are calculated by density functional theory, in the hybrid HSE06 unless a key names another functional. The film is modelled by 6 periodic cells, with no surface, which were chosen from 8 for a low energy, a wide gap and few dangling bonds. First the learned potential PET-MAD-S 1.6 quenched them from the melt at about 70 K/ps, with springs to keep hot anions from pairing. r²SCAN then aged each by keeping whichever of over 100 local disturbances lowered it, and r²SCAN+rVV10 relaxed it to zero stress. Plain r²SCAN then relaxed its atoms once more. Each site is a random Zr atom of a cell. The film only relaxes about the defect, and isn't melted or annealed with it, so an impurity that was there during growth may be bonded otherwise. Our plane-wave PAW DFT code relaxed each charge at fixed volume and spin, first in r²SCAN (500 eV) from distorted starts and from the neighbouring charges' structures, and then in HSE06 (450 eV) from the best of those, at Γ. Spin–orbit coupling and zero-point motion are left out. Charged cells have Kumagai and Oba's correction, and vertical levels that of Gake et al., both in our own code, with the film's dielectric constants from perturbation theory in r²SCAN, at Γ in one to three of its cells.", "known_error": "In our tests, mostly on vacancies, H and main-group guests in oxides and nitrides, a site's thermodynamic level in HSE06 moved by 0.05 eV in VASP at the same structures (root mean square), by 0.2 in a cell four times as large, and by 0.2 with 60% more starts, which moved a mean of six sites by 0.1. Most hardly moved, and a few by 1 eV or more. Those starts moved HSE06's vertical levels by 0.4 eV, and formation energies in both HSE06 and r²SCAN by 0.2, apart from two sites in Si₃N₄. Where we compared them, HSE06's gaps of such cells lay from about 1.5 eV under measured ones (SiO₂ and AlN) to about 1 over (Nb₂O₅), so whether a level near an edge is in a real film's gap isn't settled.", "check_against_measurements": "In HSE06, eleven vertical levels in amorphous oxides were 0.9 eV from measured absorption, photoemission and detrapping energies (root mean square), which misses our bar of 0.6, though an absorption also has the attraction that these leave out. The error in a change was 1.2 eV, against 2.1 for predicting none. HSE06's thermodynamic levels in two silicate glasses failed against redox potentials in melts: under 80% of pairs were in order, and changes were worse than predicting none. A melt compensates each charge and these cells don't, and the errors follow the defect's charge, by about 1 eV for each unit.", "definitions": "A level is the Fermi level at which two relaxed charges are equal in energy, whatever barrier lies between them. A vertical level keeps the atoms of its first charge, and has no attraction between electron and hole. Each method's edges are its own highest filled and lowest empty levels of the same cell with nothing added. They can be tail states, and they and the film's own traps can lie on the miscoordinated atoms that a fast quench leaves. U is the level at which a charge gains an electron less that at which it loses one. It is given only at sites where every carrier is on or beside the defect, and the spin on the Ti changes in both steps with no bond between anions made or broken, so its mean needn't be the difference of the mean levels. A carrier counts as spread if under about half of it lies in a sphere of 15 atoms' volume. So small a cell can't hold a shallow, hydrogen-like state. A state with no unpaired electron is spin-restricted. Each method has its own state of each charge, which is the lowest that it found, except that one with a spread carrier has to be 0.7 eV lower to count, and one with a carrier trapped elsewhere 0.5 eV. Charges that weren't tried can be lower, as the film itself can trap further carriers. A bond is any contact within 0.45 Å of the covalent radii's sum that no third atom bridges at over 80°. Formation energies have the Fermi level at the method's own valence edge, and exchange atoms with ω-Ti and ω-Zr. They leave out what the glass itself gained, where undoing the defect shows a gain. If the Ti held all the change, its formal valence would be the charge plus 4.", "charges_tried": ["+1", "0", "−1", "−2"], "sites": 6, "levels": [{"charges": "+1/0", "above_valence_edge_in_hse06_ev": {"mean": 0.79, "standard_deviation": 0.24, "sites": 6}, "below_conduction_edge_in_hse06_ev": {"mean": 4.78, "standard_deviation": 0.26, "sites": 6}, "above_valence_edge_by_site_in_hse06_ev": [0.93, 0.83, 0.36, 0.75, 1.09, 0.78], "above_valence_edge_where_all_carriers_are_on_or_beside_the_defect_in_hse06_ev": {"mean": 0.73, "standard_deviation": 0.25, "sites": 4}, "above_valence_edge_in_r2scan_ev": {"mean": 0.06, "standard_deviation": 0.08, "sites": 6}, "notes_on_hse06": ["At 4 of the 6 sites the spin changes on the atoms beside the Ti, and hardly on the Ti itself.", "At 2 of the 6 sites a carrier lies mainly on the film's atoms beyond the defect's first neighbours at charge +1, in a trap that the film has anyway or that the defect made."]}, {"charges": "0/−1", "above_valence_edge_in_hse06_ev": {"mean": 4.4, "standard_deviation": 0.34, "sites": 6}, "below_conduction_edge_in_hse06_ev": {"mean": 1.17, "standard_deviation": 0.34, "sites": 6}, "above_valence_edge_by_site_in_hse06_ev": [4.85, 4.8, 4.12, 4.1, 4.32, 4.21], "above_valence_edge_in_r2scan_ev": {"mean": 3.84, "standard_deviation": 0.32, "sites": 6}}, {"charges": "−1/−2", "above_valence_edge_in_hse06_ev": {"mean": 5.31, "standard_deviation": 0.21, "sites": 6}, "below_conduction_edge_in_hse06_ev": {"mean": 0.26, "standard_deviation": 0.21, "sites": 6}, "above_valence_edge_by_site_in_hse06_ev": [5.41, 5.58, 5.44, 5.04, 5.09, 5.28], "above_valence_edge_where_all_carriers_are_on_or_beside_the_defect_in_hse06_ev": {"mean": 5.58, "sites": 1}, "above_valence_edge_in_r2scan_ev": {"mean": 4.46, "standard_deviation": 0.26, "sites": 6}, "notes_on_hse06": ["At 5 of the 6 sites a carrier lies mainly on the film's atoms beyond the defect's first neighbours at charge −2, in a trap that the film has anyway or that the defect made.", "At 1 of the 6 sites it lies above the conduction edge, so charge −2 is at best metastable."]}], "vertical_levels": [{"from_charge": "+1", "to_charge": "0", "above_valence_edge_in_hse06_ev": {"mean": 2.48, "standard_deviation": 0.33, "sites": 4}, "below_conduction_edge_in_hse06_ev": {"mean": 3.13, "standard_deviation": 0.33, "sites": 4}, "above_valence_edge_by_site_in_hse06_ev": [2.69, 2.61, 2.0, null, null, 2.63], "notes_on_hse06": ["At 2 of the 6 sites there is no value, as a carrier lay away from the defect, the orbital nearest the gap wasn't the defect's, the changed state wasn't found on it, or a calculation failed. The mean leaves such sites out."]}, {"from_charge": "0", "to_charge": "+1", "above_valence_edge_in_hse06_ev": {"mean": -0.39, "sites": 1}, "below_conduction_edge_in_hse06_ev": {"mean": 5.89, "sites": 1}, "above_valence_edge_by_site_in_hse06_ev": [null, -0.39, null, null, null, null], "notes_on_hse06": ["At 5 of the 6 sites there is no value, as a carrier lay away from the defect, the orbital nearest the gap wasn't the defect's, the changed state wasn't found on it, or a calculation failed. The mean leaves such sites out.", "At 1 of the 6 sites it lies within the valence band."]}, {"from_charge": "0", "to_charge": "−1", "above_valence_edge_in_hse06_ev": {"mean": 5.51, "standard_deviation": 0.22, "sites": 4}, "below_conduction_edge_in_hse06_ev": {"mean": 0.05, "standard_deviation": 0.17, "sites": 4}, "above_valence_edge_by_site_in_hse06_ev": [null, null, 5.31, 5.34, 5.73, 5.67], "notes_on_hse06": ["At 2 of the 6 sites there is no value, as a carrier lay away from the defect, the orbital nearest the gap wasn't the defect's, the changed state wasn't found on it, or a calculation failed. The mean leaves such sites out.", "At 2 of the 6 sites it lies within the conduction band."]}, {"from_charge": "−1", "to_charge": "0", "above_valence_edge_in_hse06_ev": {"mean": 3.1, "standard_deviation": 0.37, "sites": 6}, "below_conduction_edge_in_hse06_ev": {"mean": 2.47, "standard_deviation": 0.37, "sites": 6}, "above_valence_edge_by_site_in_hse06_ev": [3.51, 3.61, 2.89, 2.76, 2.98, 2.83]}, {"from_charge": "−2", "to_charge": "−1", "above_valence_edge_in_hse06_ev": {"mean": 4.14, "sites": 1}, "below_conduction_edge_in_hse06_ev": {"mean": 1.36, "sites": 1}, "above_valence_edge_by_site_in_hse06_ev": [null, 4.14, null, null, null, null], "notes_on_hse06": ["At 5 of the 6 sites there is no value, as a carrier lay away from the defect, the orbital nearest the gap wasn't the defect's, the changed state wasn't found on it, or a calculation failed. The mean leaves such sites out."]}], "u_by_charge_in_hse06_ev": {"−1": {"mean": 0.78, "sites": 1}}, "states_in_hse06": [{"charge": "+1", "sites_by_where_its_carriers_lie": {"on or beside the defect": 4, "some trapped elsewhere in the film": 2}, "sites_where_it_is_the_lowest_of_the_charges_tried_somewhere_in_the_gap": 6, "sites_by_unpaired_electrons": {"1": 6}, "sites_by_element_with_most_spin": {"O": 6}, "the_guests_spin_and_bonds_are_of": "the 4 of these sites with no carrier elsewhere", "spin_on_the_added_Ti_where_the_state_has_unpaired_electrons": {"mean": -0.02, "standard_deviation": 0.01, "sites": 4}, "bonds_of_the_added_Ti": {"O": {"mean_number": 5.5, "mean_length_angstrom": 1.97}}, "formation_energy_in_r2scan_ev": {"mean": 1.2, "standard_deviation": 0.28, "sites": 6}}, {"charge": "0", "sites_where_it_is_the_lowest_of_the_charges_tried_somewhere_in_the_gap": 6, "sites_by_unpaired_electrons": {"0": 6}, "bonds_of_the_added_Ti": {"O": {"mean_number": 5.3, "mean_length_angstrom": 1.96}}, "formation_energy_in_r2scan_ev": {"mean": 1.26, "standard_deviation": 0.27, "sites": 6}}, {"charge": "−1", "sites_by_where_its_carriers_lie": {"on or beside the defect": 6}, "sites_where_it_is_the_lowest_of_the_charges_tried_somewhere_in_the_gap": 6, "sites_by_unpaired_electrons": {"1": 6}, "sites_by_element_with_most_spin": {"Ti": 6}, "spin_on_the_added_Ti_where_the_state_has_unpaired_electrons": {"mean": 0.88, "standard_deviation": 0.03, "sites": 6}, "bonds_of_the_added_Ti": {"O": {"mean_number": 5.7, "mean_length_angstrom": 2.09}}, "formation_energy_in_r2scan_ev": {"mean": 5.1, "standard_deviation": 0.25, "sites": 6}}, {"charge": "−2", "sites_by_where_its_carriers_lie": {"some trapped elsewhere in the film": 5, "on or beside the defect": 1}, "sites_where_it_is_the_lowest_of_the_charges_tried_somewhere_in_the_gap": 5, "sites_by_unpaired_electrons": {"2": 5, "0": 1}, "sites_by_element_with_most_spin": {"Ti": 5}, "the_guests_spin_and_bonds_are_of": "the 1 of these sites with no carrier elsewhere", "bonds_of_the_added_Ti": {"O": {"mean_number": 5.0, "mean_length_angstrom": 1.99}}, "formation_energy_in_r2scan_ev": {"mean": 9.56, "standard_deviation": 0.43, "sites": 6}}], "film": {"cells": 6, "atoms_in_a_cell": {"O": 72, "Si": 18, "Zr": 18}, "atoms_of_all_its_cells_by_number_of_bonds_in_r2scan": {"O": {"2": 202, "3": 216, "4": 14}, "Si": {"4": 105, "5": 3}, "Zr": {"5": 14, "6": 57, "7": 35, "8": 2}}, "density_in_r2scan_rvv10_g_per_cm3": 3.78, "static_dielectric_constant_in_r2scan": 10.42, "electronic_dielectric_constant_in_r2scan": 3.32, "gap_in_hse06_ev": 5.57, "gap_in_r2scan_ev": 4.33, "cells_found_to_trap_one_hole_stably_with_nothing_added_in_hse06": "6 of 6", "level_of_that_hole_above_valence_edge_in_hse06_ev": {"mean": 0.85, "standard_deviation": 0.1, "sites": 6}, "cells_found_to_trap_one_electron_stably_with_nothing_added_in_hse06": "6 of 6", "level_of_that_electron_above_valence_edge_in_hse06_ev": {"mean": 5.01, "standard_deviation": 0.16, "sites": 6}}, "run_times": ["a batch of r²SCAN relaxations in our DFT code, 89 runs (108 atoms): 12 to 778 s each on 16 vCPUs (AMD EPYC, Intel Xeon).", "a batch of HSE06 relaxations in our DFT code, 43 runs (108 atoms): 36 to 1,051 s each on 16 vCPUs (AMD EPYC, Intel Xeon).", "a batch of HSE06 single points in our DFT code, 6 runs (108 atoms): 73 to 238 s each on 16 vCPUs (AMD EPYC)."]}